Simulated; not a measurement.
{"formula": "Nb4InC2Se", "space_group": "P-6m2", "property": "Bader charges", "method": {"name": "r²SCAN, with Bader's analysis of the density", "program": "our DFT code", "known_error": "In our tests on over 100 crystals, our DFT code's and VASP's mean charges of an element differed by 0.01 e in the median, and by about 0.3 e at most, in perchlorates, where our DFT code's match a calculation with all the electrons."}, "notes": ["Sites are numbered by element in the order of the structure's list, and are given only where an element's atoms differ by 0.05 e or more.", "A Bader charge is not an oxidation state: in a salt it's usually smaller, and in an alloy it also counts how the atoms share the space.", "Our own script averages the atoms' charges, and gives any maximum of the density on a bond between two like atoms of a non-metal or metalloid to those atoms.", "Electrons between the atoms, as in an electride, count as an atom's unless the density has a maximum there."], "values": {"mean_charges_e": {"Nb": 1.37, "In": -0.57, "C": -1.9, "Se": -1.1}, "charges_of_unlike_sites_e": {"Nb1": 1.48, "Nb2": 1.25}, "mean_basin_volumes_Å3": {"Nb": 13.5, "In": 24.1, "C": 11.7, "Se": 20.5}}, "structure": {"cell": {"a": 3.274, "c": 13.18}, "sites": [["Nb", "2g", 0, 0, 0.3531], ["Nb", "2h", "1/3", "2/3", 0.1809], ["In", "1a", 0, 0, 0], ["C", "2i", "2/3", "1/3", 0.2653], ["Se", "1d", "1/3", "2/3", 0.5]], "relaxed_in": "r²SCAN", "starting_structure": "a calculated one from the Open Quantum Materials Database"}, "ground_state": {"method": "r²SCAN", "program": "our DFT code", "energy_above_hull_meV_per_atom": 43, "magnetic_order": "none"}, "run_times": {"this_property": ["Our DFT code, r²SCAN single point with Bader charges (8 atoms, 900 k-points): 26 s on 4 vCPUs (AMD EPYC)."]}}